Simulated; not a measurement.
{"film": "amorphous In–Ga oxide (In:Ga = 1:1)", "defect": "one added H", "method": "Plane-wave PAW DFT in VASP 6.6.1, with the potentials In_d, Ga_d_GW, Zn, O and H, at 450 eV, in a periodic amorphous cell of about 72 metal atoms, made self-consistent at the one k-point (¼, ¼, ¼). Each run begins with a rough one in PBEsol, which in a charged cell gives a BRMIX warning, as it starts from neutral atoms. Every run is a single point at a structure that r²SCAN relaxed in our DFT code, in a cell that a learned potential had quenched. A defect's structure is a minimum from a search about one site. It needn't be the lowest there, nor its charge the stable one. The cell has one defect for about 100 O, and a uniform background cancels any charge. Its O are matched to the perfect film's by the least movement, which also names any vacant site, and a distance from the defect is from the nearest of that site and its H. r²SCAN and LAK are meta-GGAs, and HSE06 is a screened hybrid. A shift is a core electron's binding energy, as XPS sees it, less its element's mean in the perfect cell. An initial-state shift has no hole, and is that of the depth of r²SCAN's 1s level, for the metals too. A shift with the hole comes from the cost in total energy of taking an electron from one atom's O 1s, In 3d, Ga 2p or Zn 2p shell and out of the cell, while the valence electrons relax, without spin, and the atoms and the other core electrons are held. That cost less the 1s level's depth is set against its mean over eight O, or two atoms of that metal, drawn at random from the perfect cell, and the difference is added to the initial-state shift. A defect's cell is aligned with the perfect one on the levels of the half of the atoms that lie furthest from the defect. The atoms described are any hydroxyl's O, the nearest metal to any H on metal and, where electrons are trapped, the nearby metal or pair of metals whose spheres gain most s electrons in r²SCAN. Beside an H, those must also match the metals that hold the electrons in our DFT code. If that leaves no O or no metal, the most changed one is added, which is that within 4 Å whose 1s level the defect moves most, up or down. In, Ga and Zn count as bonded to O within 2.65, 2.35 and 2.5 Å, and to H within 2.45, 2.2 and 2.25, and H to O within 1.3.", "film's_making": "The film is modelled by 8 cubic, periodic and stoichiometric cells of 180 atoms, with no surface and no hydrogen of their own. A learned potential cooled each from a melt, at 10 K/ps from 1,900 to 700 K, at no pressure. r²SCAN relaxed the cells to zero pressure, though a cube keeps a shear stress of about 1 GPa, and aged them: it put a vacancy (neutral, and +2) or a proton at each O, or a hydride beside each metal atom, relaxed, undid that and relaxed again, and kept any form that was over 0.04 eV lower with no O–O or metal–metal bond. A wider search can still find lower ones. A sputtered or ALD film isn't made so, and its structure may differ.", "known_errors": "An initial-state shift can have the wrong sign beside a defect: in our first 450 or so defects, r²SCAN's hole added 0.4 to 1.0 eV at a hydroxyl, and took 0.3 to 1.0 eV from a metal with trapped electrons, 0.2 ± 0.1 from a hydride's metal and 0.1 ± 0.2 from an O beside a vacancy. Beside a charged defect that was alone, with no free carriers, the shifts would be roughly 0.2 eV higher for each positive charge and lower for each negative one, which can be 100% of them, and that isn't added. The few drawn atoms leave the zero of the shifts with a hole unsure by about 0.04 eV, or 8% of a shift of 0.5 eV. In five defects' cells, a cutoff of 600 eV or four k-points moved r²SCAN's shifts by at most 0.01 eV, or 2% of their mean size. Between gases, such shifts were within about 5% of those of PySCF with all electrons, though each metal had only two or three gases. No larger cell was tried, and no second code has repeated a film.", "lab_check": "Against hydroxyls' measured O 1s shifts in eight crystalline hydroxides and oxyhydroxides, r²SCAN's were 14% (0.16 eV) off on average, mostly too small, which passes our bar of 25%. LAK's and HSE06's were 12% off. In amorphous InGaZnO₄, ZnGa₂O₄ and ZnAl₂O₄, seven separations of O 1s from a metal's line, less the same in that metal's own oxide, were 92% (0.23 eV) off in r²SCAN, which misses that bar, though the sources themselves scatter by 0.1 to 0.3 eV. The shifts of metal–metal bonds in GaSe and InSe had the right sign and were 33% too small, but are too few for a test. No shift at a vacancy or a hydride was checked.", "series": "XPS shifts: added H atoms in amorphous In–Ga oxide (In:Ga = 1:1)", "cell": {"name": "cell 2, site 105", "atoms_with_no_defect": "In36 Ga36 O108", "side_Å": 13.21, "film's_density_g/cm³": 6.02}, "charge": "+1", "hydrogen_is": "a hydroxyl", "atoms_within_4_Å_of_the_defect_or_described_below,_by_their_numbers_in_this_cell,_xyz_in_Å": "H 180: 0.00 0.00 0.00; O 151: -0.15 -0.96 -0.08; O 101: -0.87 1.50 -1.40; O 115: 1.46 1.36 1.24; Ga 52: -1.90 -1.52 -0.74; Ga 65: -2.11 1.57 -0.03; O 105: -2.68 -0.19 0.39; In 4: 0.79 -2.30 1.22; O 72: 2.48 -1.53 -0.28; In 9: 2.94 0.52 -0.22; O 77: 1.41 -0.11 -2.64; In 20: 1.10 -2.03 -1.93; O 162: -1.10 -1.54 -2.50; O 114: 2.16 2.30 -1.11; O 78: 1.38 -1.06 2.90; Ga 66: 1.54 0.76 2.96; In 14: -0.53 0.45 -3.37; O 178: -1.64 2.78 1.26; O 128: 0.57 -3.58 -0.53; In 27: 0.09 3.25 -1.92; O 136: -2.23 -3.28 -0.31", "atoms": [{"line": "O 1s of atom 151", "is": "a hydroxyl's O", "neighbours_(and_how_many_O_each_metal_has)": "Ga at 1.95 Å (5 O), In at 2.09 Å (6 O), In at 2.49 Å (6 O); H at 0.971 Å", "from_the_defect_Å": 0.97, "in_the_perfect_film": "Ga at 1.85 Å (5 O), In at 2.02 Å (6 O), In at 2.22 Å (6 O)", "moved_from_there_Å": 0.13, "initial-state_shift_in_r²SCAN_eV": 0.94, "of_which_the_change_from_the_perfect_film_eV": 1.91, "shift_with_the_hole_eV": {"r²SCAN": 1.74, "LAK": 1.85, "HSE06": 1.74}}, {"line": "Ga 2p of atom 52", "is": "the most changed metal within 4 Å", "neighbours": "O at 1.85, 1.91, 1.93, 1.95 and 1.96 Å; nearest metal Ga at 2.94 Å", "from_the_defect_Å": 2.54, "in_the_perfect_film": "O at 1.85, 1.87, 1.94, 1.97 and 2.01 Å; nearest metal Ga at 2.97 Å", "moved_from_there_Å": 0.06, "initial-state_shift_in_r²SCAN_eV": -0.23, "of_which_the_change_from_the_perfect_film_eV": 0.44, "shift_with_the_hole_eV": {"r²SCAN": -0.19, "LAK": -0.19, "HSE06": -0.19}}], "other_atoms_within_4_Å": {"columns": "the atom (and its neighbours), its distance from the defect in Å, its initial-state shift in r²SCAN, and the change in that from the perfect film, in eV", "rows": ["O 101 (In2Ga) 2.23 0.01 0.27", "O 115 (In2Ga) 2.35 -0.22 0.19", "Ga 65 (4 O) 2.63 -0.09 0.10", "O 105 (In2Ga2) 2.71 0.07 0.16", "In 4 (6 O) 2.72 0.00 0.41", "O 72 (In3Ga) 2.93 0.05 0.25", "In 9 (5 O) 2.99 0.07 0.11", "O 77 (In2Ga) 2.99 0.00 0.26", "In 20 (6 O) 3.02 0.12 0.43", "O 162 (In2Ga2) 3.14 -0.02 0.34", "O 114 (In3Ga) 3.34 0.01 0.01", "O 78 (InGa2) 3.38 0.17 0.10", "Ga 66 (4 O) 3.43 -0.20 0.08", "In 14 (6 O) 3.44 -0.36 0.15", "O 178 (InGa2) 3.47 0.51 0.09", "O 128 (In2Ga) 3.66 -0.43 0.39", "In 27 (6 O) 3.77 0.28 0.16", "O 136 (In2Ga) 3.98 -0.40 0.06"]}, "initial-state_shifts_in_r²SCAN_of_the_cell's_107_O_other_than_a_hydroxyl's": {"mean_change_from_the_perfect_film_of_the_11_within_4_Å_eV": 0.19, "greatest_eV": {"here": 1.05, "at_the_same_sites_in_the_perfect_film": 1.05}, "number_over_+0.8_eV": {"here": 3, "at_the_same_sites_in_the_perfect_film": 2}}, "rough_addition_to_the_shifts_beside_the_defect_if_it_were_alone,_with_no_background_or_free_carriers,_as_a_point_charge_in_the_film's_calculated_static_permittivity_eV": 0.2, "mean_seconds_for_one_hole_on_16_vCPUs,_with_the_last_two_starting_from_r²SCAN's_orbitals": {"the start in PBEsol": 369, "r²SCAN": 578, "LAK": 792, "HSE06": 3482}, "run_times": ["r²SCAN ground state, with core levels and field gradients, in VASP, 2 runs (180 to 181 atoms): 407 to 423 s each on 16 vCPUs (AMD EPYC).", "single points with a core hole in r²SCAN, then LAK, then HSE06, in VASP, 2 runs (181 atoms): 4,911 to 5,534 s each on 16 vCPUs (AMD EPYC).", "LAK ground state, with core levels and field gradients, in VASP (181 atoms): 909 s on 16 vCPUs (AMD EPYC).", "HSE06 ground state, with core levels and field gradients, in VASP (181 atoms): 2,746 s on 16 vCPUs (Intel Xeon)."]}